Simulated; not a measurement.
{"material": "amorphous SiO₂/largely crystalline HfO₂ with an oxide layer of 50% Li and 50% Ta", "family": "dipole layers between amorphous silica and largely crystalline hafnia", "design": {"dopant": "Li", "codopant": "Ta", "share": 50}, "added_cations_1e14_per_cm2": {"Li": 3.63, "Ta": 3.63}, "method": "Learned potentials made this structure. NEP89 quenched the two films, and PET-MAD relaxed them, and then, with every mass set to 25 u, melted the middle of the stack at 5000 K, held it at 3200 K for 4.5 ps, cooled it to 1400 K in 9 ps and then to 100 K, and relaxed it. r²SCAN at 500 eV (PAW, Γ point, dipole correction) then relaxed it for up to 12 steps, towards 0.12 eV/Å. Atoms tagged 0 stayed where the potentials put them, and those tagged 2 moved as one body. The undoped stacks' and crystalline oxides' values were calculated beforehand in the DFT code, with the same PAW files. A threshold shift is the vacuum step of a blank, which is the same stack with a layer of HfO₂, less this stack's.", "check_against_measurements": "This method missed its check: for six elements, differences between mean shifts were 0.32 V off, where 0.25 was allowed and predicting no change gives 0.44. That supports a large change's direction, and not its size. The other quantities are unchecked. No measured shift was compared for Li.", "limits": "There is no silicon channel, gate metal or fixed charge, and the layer was put at the interface by hand. The potentials have no explicit long-range electrostatics. PET-MAD's energies favour large dipoles more than r²SCAN's do, so it probably exaggerates differences between layers. The slab's free faces can set its gap. The melt's height is fixed by an assumed volume for each oxide, which the added thickness mostly repeats.", "note": "This is one small glass. Its step scatters from glass to glass by 0.6 to 1.2 V, depending on the layer, so only the mean of many is a prediction. A state's shares are as the DFT code divides it among the atoms, and another division would give other shares.", "zero_of_the_shifts": "The blank only adds HfO₂ to HfO₂, which should shift nothing, yet its vacuum step lies 0.26 ± 0.05 V from that of the stack with no layer, for an unknown cause. So the zero of these shifts is unsure by about that much, and those from the blank were mostly more negative than the measured ones.", "threshold_shift_of_all_cells_V": {"mean": -0.584, "standard_error": 0.069, "cells": 128, "mean_from_the_stack_with_no_layer": -0.319}, "r2SCAN": {"vacuum_step_hafnia_less_silica_eV": -1.881, "slab_gap_eV": 2.926, "highest_filled_state_shares": {"O": 0.93, "Si": 0.05, "Hf": 0.0, "Ta": 0.0, "Li": 0.01}, "lowest_empty_state_shares": {"O": 0.38, "Si": 0.0, "Hf": 0.17, "Ta": 0.45, "Li": 0.0}, "threshold_shift_V": 0.292, "largest_force_left_eV_per_angstrom": 0.088, "dopants": {"Li": {"effective_coordination_number": 2.84, "oxygen_bond_angstrom": 1.96, "share_of_its_oxygens_on_Si": 0.77, "share_of_its_oxygens_on_Hf": 0.23}, "Ta": {"effective_coordination_number": 4.59, "oxygen_bond_angstrom": 1.917, "share_of_its_oxygens_on_Si": 0.35, "share_of_its_oxygens_on_Hf": 0.6}}, "Si_O_Si_bridges": 43, "oxygens_on_one_Si": 10, "O_O_bonds": 0}, "structure_from_the_learned_potentials": {"cell_angstrom": [10.5, 10.5, 29.0], "elements": "O Si O O Si O O O O O O O Si Si O O Si Si O O Si O O O O O O Si Si O Si Si O Si Si Si O Si O O O Si Si O O O O O Si Si O O Si Si O O O O O O Si O O O O Si O O O O Si O O O O Hf O O Hf O O O O O O O Hf O O O O O O Hf O O O O Hf O O O Hf Hf O O Hf Hf O O O O O O O O Hf O Hf O Hf Hf O Hf O Hf O Hf O Hf Hf O Hf O O Hf O Hf Hf O O Hf O Hf O Ta O Li O O O Li O Ta O Li Ta O Ta Li O O O O", "tags": "11101010001001110000010010011111101100010101111100010010000101001011001012222211221111222121212211221211112221111112122212222121211121212221121111111111111111111111", "positions_angstrom": [[2.199, 5.601, 10.118], [2.071, 8.431, 12.301], [0.049, 1.639, 10.661], [10.174, 3.996, 5.411], [5.474, 1.776, 11.874], [6.128, 1.006, 5.889], [5.537, 1.713, 10.261], [4.032, 7.667, 8.513], [0.287, 7.834, 7.727], [8.171, 8.088, 8.077], [3.878, 1.55, 12.256], [9.475, 1.37, 5.803], [5.433, 10.312, 6.784], [3.102, 4.418, 9.696], [9.987, 8.396, 10.017], [6.106, 8.305, 12.571], [9.619, 8.668, 8.477], [2.504, 10.096, 7.045], [2.319, 4.42, 5.79], [2.261, 8.677, 6.243], [0.765, 8.012, 6.183], [6.868, 7.206, 10.09], [1.303, 0.606, 6.672], [10.314, 9.224, 5.572], [8.515, 7.589, 12.051], [5.412, 8.695, 6.466], [7.575, 3.194, 5.713], [3.328, 5.91, 13.804], [3.16, 0.677, 13.439], [4.667, 4.405, 10.276], [6.974, 7.22, 11.711], [8.987, 1.244, 11.082], [10.266, 4.15, 9.992], [4.936, 7.294, 7.208], [5.216, 4.684, 11.748], [0.743, 3.111, 10.807], [6.409, 2.52, 8.016], [6.594, 1.3, 9.077], [6.242, 6.45, 7.656], [2.266, 3.009, 10.166], [8.523, 5.543, 8.635], [9.625, 8.681, 11.597], [10.264, 0.127, 6.456], [8.046, 1.056, 9.721], [0.823, 3.532, 12.402], [4.353, 10.441, 14.317], [6.495, 5.673, 12.02], [5.807, 3.297, 12.387], [9.132, 2.937, 6.12], [0.816, 5.0, 6.044], [6.099, 10.469, 8.266], [2.422, 8.191, 10.716], [6.217, 2.586, 6.39], [9.75, 4.507, 8.509], [2.798, 7.395, 13.34], [9.269, 3.171, 7.724], [0.504, 5.069, 7.642], [4.152, 6.164, 6.332], [0.719, 6.55, 5.479], [4.442, 9.76, 10.424], [3.755, 4.588, 6.563], [3.921, 5.185, 12.519], [2.544, 9.824, 8.637], [3.454, 4.271, 8.126], [0.46, 8.272, 12.406], [7.463, 6.754, 8.648], [2.333, 9.967, 12.774], [6.304, 0.64, 12.593], [3.888, 0.28, 6.643], [4.923, 3.544, 6.064], [3.506, 8.833, 9.603], [9.679, 10.195, 7.919], [4.06, 9.494, 17.899], [2.774, 2.43, 21.569], [0.048, 2.422, 21.763], [4.178, 7.672, 22.059], [2.806, 0.674, 23.52], [8.058, 0.674, 23.52], [10.28, 4.173, 17.859], [6.568, 9.314, 17.807], [0.042, 5.919, 21.768], [8.052, 4.173, 23.534], [1.414, 7.702, 19.639], [9.082, 5.868, 17.93], [3.352, 4.166, 19.806], [3.927, 1.955, 17.816], [9.425, 4.169, 22.059], [2.802, 4.171, 23.529], [0.368, 0.667, 23.578], [9.722, 2.639, 14.529], [2.766, 5.916, 21.572], [7.526, 6.24, 14.555], [8.015, 5.917, 21.573], [7.726, 5.85, 19.4], [8.025, 2.433, 21.573], [0.049, 9.417, 21.76], [9.166, 0.807, 19.881], [3.982, 7.707, 19.894], [1.516, 2.422, 23.151], [8.055, 7.67, 23.524], [1.112, 5.718, 18.13], [5.614, 7.677, 23.589], [5.166, 7.69, 18.145], [8.179, 9.332, 16.302], [9.382, 0.583, 16.502], [6.647, 4.16, 19.439], [4.178, 4.173, 22.058], [6.767, 2.425, 23.156], [5.295, 9.421, 21.767], [0.923, 2.555, 18.425], [9.563, 7.985, 16.297], [9.254, 4.113, 19.883], [9.125, 7.602, 19.908], [3.687, 6.412, 17.701], [6.947, 3.693, 15.426], [0.364, 7.67, 23.584], [10.457, 0.594, 18.308], [5.618, 0.673, 23.581], [9.43, 7.668, 22.056], [5.611, 4.173, 23.587], [7.662, 9.362, 19.576], [4.184, 0.675, 22.055], [2.803, 7.67, 23.526], [6.762, 5.922, 23.159], [5.299, 2.426, 21.766], [7.796, 2.586, 19.478], [5.292, 5.925, 21.772], [2.531, 9.398, 19.404], [2.773, 9.42, 21.57], [2.682, 6.066, 19.388], [10.338, 7.622, 18.173], [0.696, 3.952, 16.101], [1.515, 9.417, 23.151], [1.482, 0.578, 19.751], [8.025, 9.42, 21.571], [2.717, 2.262, 19.422], [0.361, 4.169, 23.585], [9.435, 0.669, 22.053], [6.765, 9.422, 23.153], [4.017, 0.621, 19.927], [9.088, 9.396, 18.257], [1.511, 5.917, 23.155], [6.578, 7.572, 19.653], [8.106, 1.993, 15.683], [1.077, 9.444, 17.878], [6.353, 5.487, 15.579], [6.468, 6.248, 17.374], [7.762, 3.818, 12.731], [6.421, 8.606, 15.369], [2.173, 1.739, 14.254], [9.133, 10.204, 11.719], [2.221, 5.32, 16.404], [2.16, 4.974, 14.427], [0.972, 3.254, 14.297], [8.377, 2.347, 12.0], [3.54, 0.943, 10.25], [5.218, 0.616, 18.074], [6.602, 0.81, 19.463], [6.083, 9.707, 13.888], [1.238, 6.977, 9.694], [7.649, 0.154, 14.688], [8.69, 2.803, 17.612], [4.579, 5.933, 14.886], [6.41, 1.276, 16.801]]}, "structure_after_r2SCAN": {"cell_angstrom": [10.5, 10.5, 29.0], "elements": "O Si O O Si O O O O O O O Si Si O O Si Si O O Si O O O O O O Si Si O Si Si O Si Si Si O Si O O O Si Si O O O O O Si Si O O Si Si O O O O O O Si O O O O Si O O O O Si O O O O Hf O O Hf O O O O O O O Hf O O O O O O Hf O O O O Hf O O O Hf Hf O O Hf Hf O O O O O O O O Hf O Hf O Hf Hf O Hf O Hf O Hf O Hf Hf O Hf O O Hf O Hf Hf O O Hf O Hf O Ta O Li O O O Li O Ta O Li Ta O Ta Li O O O O", "tags": "11101010001001110000010010011111101100010101111100010010000101001011001012222211221111222121212211221211112221111112122212222121211121212221121111111111111111111111", "positions_angstrom": [[2.213, 5.549, 10.157], [2.057, 8.328, 12.273], [0.041, 1.6, 10.617], [10.174, 3.996, 5.411], [5.448, 1.682, 11.853], [6.128, 1.006, 5.889], [5.506, 1.672, 10.242], [4.032, 7.667, 8.513], [0.287, 7.834, 7.727], [8.171, 8.088, 8.077], [3.861, 1.458, 12.247], [9.475, 1.37, 5.803], [5.433, 10.312, 6.784], [3.112, 4.378, 9.692], [9.974, 8.356, 10.012], [6.03, 8.171, 12.509], [9.619, 8.668, 8.477], [2.504, 10.096, 7.045], [2.319, 4.42, 5.79], [2.261, 8.677, 6.243], [0.765, 8.012, 6.183], [6.86, 7.176, 10.083], [1.303, 0.606, 6.672], [10.314, 9.224, 5.572], [8.491, 7.56, 12.063], [5.412, 8.695, 6.466], [7.575, 3.194, 5.713], [3.343, 5.798, 13.744], [3.174, 0.549, 13.418], [4.695, 4.339, 10.228], [6.973, 7.131, 11.689], [8.998, 1.203, 11.093], [10.268, 4.124, 9.986], [4.936, 7.294, 7.208], [5.24, 4.586, 11.701], [0.751, 3.061, 10.754], [6.409, 2.52, 8.016], [6.594, 1.3, 9.077], [6.242, 6.45, 7.656], [2.276, 2.956, 10.123], [8.523, 5.543, 8.635], [9.623, 8.628, 11.589], [10.264, 0.127, 6.456], [8.033, 1.057, 9.745], [0.85, 3.449, 12.354], [4.36, 10.322, 14.301], [6.53, 5.566, 11.964], [5.807, 3.201, 12.362], [9.132, 2.937, 6.12], [0.816, 5.0, 6.044], [6.099, 10.469, 8.266], [2.407, 8.147, 10.684], [6.217, 2.586, 6.39], [9.75, 4.507, 8.509], [2.796, 7.278, 13.293], [9.269, 3.171, 7.724], [0.504, 5.069, 7.642], [4.152, 6.164, 6.332], [0.719, 6.55, 5.479], [4.427, 9.739, 10.432], [3.755, 4.588, 6.563], [3.941, 5.086, 12.458], [2.544, 9.824, 8.637], [3.454, 4.271, 8.126], [0.445, 8.18, 12.397], [7.463, 6.754, 8.648], [2.325, 9.854, 12.77], [6.287, 0.54, 12.557], [3.888, 0.28, 6.643], [4.923, 3.544, 6.064], [3.496, 8.821, 9.6], [9.679, 10.195, 7.919], [4.059, 9.218, 17.727], [2.768, 2.152, 21.414], [0.043, 2.143, 21.609], [4.172, 7.393, 21.904], [2.801, 0.394, 23.365], [8.052, 0.395, 23.366], [10.265, 3.908, 17.736], [6.565, 9.058, 17.68], [0.036, 5.64, 21.613], [8.046, 3.894, 23.38], [1.423, 7.447, 19.5], [9.076, 5.604, 17.785], [3.355, 3.886, 19.658], [3.9, 1.671, 17.644], [9.419, 3.89, 21.904], [2.796, 3.892, 23.375], [0.362, 0.388, 23.424], [9.78, 2.446, 14.483], [2.76, 5.637, 21.417], [7.588, 5.985, 14.472], [8.01, 5.638, 21.419], [7.714, 5.586, 19.252], [8.019, 2.154, 21.419], [0.043, 9.138, 21.605], [9.16, 0.528, 19.729], [3.989, 7.44, 19.743], [1.51, 2.142, 22.997], [8.049, 7.391, 23.37], [1.097, 5.445, 18.053], [5.608, 7.398, 23.434], [5.167, 7.424, 17.991], [8.219, 9.077, 16.159], [9.385, 0.341, 16.387], [6.648, 3.89, 19.31], [4.172, 3.894, 21.904], [6.761, 2.146, 23.001], [5.289, 9.142, 21.612], [0.912, 2.281, 18.292], [9.602, 7.734, 16.158], [9.253, 3.837, 19.741], [9.123, 7.325, 19.761], [3.678, 6.142, 17.56], [6.943, 3.452, 15.288], [0.358, 7.391, 23.429], [10.472, 0.315, 18.169], [5.612, 0.394, 23.427], [9.424, 7.389, 21.901], [5.605, 3.894, 23.433], [7.661, 9.1, 19.422], [4.178, 0.396, 21.9], [2.797, 7.391, 23.372], [6.756, 5.643, 23.004], [5.294, 2.147, 21.611], [7.793, 2.318, 19.322], [5.286, 5.646, 21.618], [2.541, 9.13, 19.245], [2.767, 9.141, 21.416], [2.686, 5.795, 19.246], [10.347, 7.344, 18.038], [0.739, 3.785, 16.023], [1.509, 9.138, 22.996], [1.49, 0.304, 19.614], [8.019, 9.141, 21.417], [2.713, 1.992, 19.258], [0.355, 3.89, 23.43], [9.429, 0.39, 21.899], [6.759, 9.143, 22.998], [4.025, 0.345, 19.765], [9.099, 9.118, 18.118], [1.505, 5.638, 23.001], [6.574, 7.305, 19.508], [8.134, 1.758, 15.514], [1.093, 9.177, 17.735], [6.371, 5.248, 15.459], [6.48, 5.979, 17.257], [7.759, 3.771, 12.719], [6.426, 8.415, 15.259], [2.19, 1.597, 14.243], [9.158, 10.159, 11.712], [2.199, 5.131, 16.315], [2.188, 4.845, 14.365], [1.01, 3.11, 14.218], [8.416, 2.276, 12.066], [3.526, 0.919, 10.154], [5.216, 0.345, 17.905], [6.595, 0.563, 19.302], [6.072, 9.569, 13.813], [1.273, 6.922, 9.608], [7.71, -0.084, 14.548], [8.671, 2.565, 17.456], [4.615, 5.801, 14.803], [6.407, 1.004, 16.638]]}, "run_times": ["melt and quench of 2 cells with the learned potential PET-MAD, 64 runs (164 atoms): 1,994 to 6,087 s each on 4 vCPUs (AMD EPYC, Intel Xeon).", "r²SCAN relaxation, 128 runs (164 atoms): 133 to 857 s each on 16 vCPUs (AMD EPYC, Intel Xeon).", "HSE06 single point, 4 runs (164 atoms): 592 to 781 s each on 16 vCPUs (AMD EPYC, Intel Xeon)."]}